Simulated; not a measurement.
{"formula": "TiRu4Sn3", "space_group": "I4/mmm", "property": "electric field gradients and quadrupole couplings", "method": {"name": "r²SCAN", "program": "dft", "known_error": "In our tests on 74 crystals, 83 quadrupole couplings of various elements lay typically 10% from the measured ones, and within 25% four times in five, though small ones can be far off."}, "notes": ["The gradients are for atoms at rest. Vzz is the tensor's principal value of largest size. A coupling is the size of eQVzz/h, for the isotope's tabulated quadrupole moment Q (Stone, IAEA, INDC(NDS)-0833, 2021). A site's number counts its element's sites in the structure's order.", "Spin–orbit coupling is left out, which can move the gradients at and beside Sn. In our tests it moved some heavy elements' by next to nothing, and Bi's in Bi₂Se₃ by over half."], "caution": "Some of these results are doubtful; see the notes after them.", "structure": {"cell": {"a": 4.476, "c": 12.647}, "sites": [["Ti", "2a", 0, 0, 0], ["Ru", "8g", 0, 0.5, 0.1233], ["Sn", "2b", 0, 0, 0.5], ["Sn", "4e", 0, 0, 0.2464]], "relaxed_in": "r²SCAN", "starting_structure": "a calculated one from the Alexandria database"}, "values": {"sites": {"Ti": {"Vzz_1e21_V_per_m2": -0.06, "asymmetry": 0.0, "Vzz_axis": "along c", "isotope": "49Ti", "quadrupole_coupling_size_MHz": 0.334, "highest_NQR_line_MHz": 0.072}, "Ru": {"Vzz_1e21_V_per_m2": 0.95, "asymmetry": 0.23, "isotope": "101Ru", "quadrupole_coupling_size_MHz": 10.6, "highest_NQR_line_MHz": 3.14}, "Sn1": {"Vzz_1e21_V_per_m2": 7.76, "asymmetry": 0.0}, "Sn2": {"Vzz_1e21_V_per_m2": -5.08, "asymmetry": 0.0}}}, "ground_state": {"method": "r²SCAN", "program": "dft", "energy_above_hull_meV_per_atom": 52, "magnetic_order": "none"}, "notes_on_the_results": {"notes": ["At Ti, a coarser mesh of k-points changes the gradient by 12%.", "At Ru, Sn1 and Sn2, a coarser mesh of k-points may change the gradient by up to a quarter, or by 0.04 × 10²¹ V/m² where it is small."]}, "run_times": {"this_property": ["r²SCAN single point with electric field gradients (8 atoms, 3,200 k-points): 11 s on 16 vCPUs (AMD EPYC).", "r²SCAN single point with electric field gradients (8 atoms, 1,600 k-points): 26 s on 4 vCPUs (Intel Xeon).", "Together these used 4.7 vCPU-minutes."]}}